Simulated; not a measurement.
{"formula": "FePd2Au", "space_group": "P4/mmm", "property": "magnetic moments under pressure", "method": {"name": "r²SCAN, from cells of slightly less and more volume with the shape and atoms relaxed, at 0 K", "program": "dft", "known_error": "In our tests of r²SCAN on three strongly magnetic metals, the net moment's fall with pressure was within 12% of the measured one in two of them, but three times too small in YFe₂, and in 29 crystals whose d ln m/d ln V was 1 or more, another meta-GGA found no magnetic order in half, and typically differed by a factor of two in the rest."}, "notes": ["The values leave out spin–orbit coupling.", "The remaining notes are on the crystal's structure and ground state.", "r²SCAN can give a metal moments that are too large, or that the real one lacks, and can choose the wrong order."], "values": {"log_moment_slope_with_log_volume": 0.2, "hydrostatic_bulk_modulus_GPa": 168}, "structure": {"cell": {"a": 2.905, "c": 7.162}, "sites": [["Fe", "1a", 0, 0, 0], ["Pd", "2h", 0.5, 0.5, 0.2219], ["Au", "1b", 0, 0, 0.5]], "relaxed_in": "r²SCAN", "starting_structure": "a calculated one, made by putting other elements into a structure from the Materials Project or the Crystallography Open Database and relaxing it with the learned potential PET-OMat"}, "ground_state": {"method": "r²SCAN", "program": "dft", "energy_above_hull_meV_per_atom": 0, "magnetic_order": "ferromagnetic"}, "notes_on_the_results": {"notes": ["With 2% less and more volume (steps of 0.02 in ln V), and the shape and atoms relaxed, in the same magnetic order, the pressure changes by +3.55 and −3.18 GPa, which is a bulk modulus of 168 GPa. Each 1% of volume changes a by 0.36% and c by 0.27%.", "The integral of the spin density's size, which is 1.07 μB per atom, changes by −0.40% when squeezed and by +0.38% when stretched, so d ln m/d ln V is 0.20. The net moment changes by −0.013 and +0.013 μB per formula unit."]}, "run_times": {"this_property": ["r²SCAN relaxation in a fixed cell, 7 runs (4 atoms, 3,468 k-points, spin-polarised): from 11 s (1 step) to 23 s (3 steps) on 16 vCPUs (AMD EPYC), summing to 1.9 min."]}}